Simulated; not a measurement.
{"formula": "Ti4CrCo3", "space_group": "P4/mmm", "property": "plasma frequency and Fermi velocity", "method": {"name": "r²SCAN", "program": "The DFT code and BoltzTraP2 26.3.1", "known_error": "In our tests on 28 metals, its plasma frequencies missed the measured ones by 13% in the median and were mostly too high, most of all in the magnets Fe and FeSn, at 1.7 and 2.6 times the measured."}, "notes": ["BoltzTraP2 interpolated the bands from 3168 irreducible k-points. The sums over the Fermi surface are at 300 K, without spin–orbit coupling. The plasma frequency is Drude's, unscreened. All electrons are taken to have one mean free path λ, which isn't calculated. Correlations that make electrons heavier are left out.", "These are the figures of the magnetic order that is given, and can change much with that order.", "The remaining notes are on the crystal's structure and ground state.", "r²SCAN puts the magnetic metals Cr, Fe and Co too low in energy beside many of their compounds, so one that has been made can seem unstable, most of all where that element is among its competing phases.", "r²SCAN can give a metal moments that are too large, or that the real one lacks, and can choose the wrong order."], "structure": {"cell": {"a": 2.991, "c": 12.133}, "sites": [["Ti", "2g", 0, 0, 0.1293], ["Ti", "2g", 0, 0, 0.3765], ["Cr", "1c", 0.5, 0.5, 0], ["Co", "1d", 0.5, 0.5, 0.5], ["Co", "2h", 0.5, 0.5, 0.2559]], "relaxed_in": "r²SCAN", "starting_structure": "a calculated one from the Alexandria database"}, "values": {"plasma_frequency_eV": 3.58, "rms_fermi_velocity_1e5_m_per_s": 3.53, "resistivity_times_mean_free_path_1e-16_ohm_m2": 14.3, "lowest_plasma_frequency_eV": 2.64, "highest_plasma_frequency_eV": 3.97, "resistivity_times_mean_free_path_along_best_axis_1e-16_ohm_m2": 11.6, "resistivity_times_mean_free_path_along_worst_axis_1e-16_ohm_m2": 26.7, "spin_polarisation_of_current_percent": 32}, "ground_state": {"method": "r²SCAN", "program": "dft", "energy_above_hull_meV_per_atom": 18, "magnetic_order": "ferrimagnetic"}, "notes_on_the_results": {"notes": ["The plasma frequency is 3.97 eV in the ab plane and 2.64 along c, with a root mean square of 3.58.", "The resistivity times λ is 11.6 × 10⁻¹⁶ Ω m² in the ab plane and 26.7 along c, with a harmonic mean of 14.3.", "The mean plasma frequency is 2.91 eV for the majority spin and 2.08 eV for the minority spin, which add in squares. In these sums the two spins have 0.44 and 0.10 states per eV and atom, with root-mean-square velocities of 3.17 and 4.83 × 10⁵ m/s. With one relaxation time, the current's spin polarisation is 32%, in favour of the majority spin."]}, "run_times": {"this_property": ["r²SCAN single point with band energies, 14 runs (8 atoms, 864 k-points, spin-polarised): from 12 s (bands at 84 k-points) to 29 s (bands at 634 k-points) on 16 vCPUs (AMD EPYC), summing to 5.2 min.", "BoltzTraP2, band interpolation and Boltzmann transport, 4 runs (8 atoms, 15 bands): from 7 s (84 irreducible k-points) to 19 s (1,200 irreducible k-points) on 4 vCPUs (AMD EPYC), summing to 42 s.", "BoltzTraP2, band interpolation and Boltzmann transport (8 atoms, 15 bands, 3,168 irreducible k-points): 61 s on 32 vCPUs (Intel Xeon).", "Together these used 2.0 vCPU-hours."]}}